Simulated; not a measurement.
{"formula": "KZnMnBr5", "space_group": "C2/c", "property": "altermagnetism and spin splitting", "method": {"name": "r²SCAN+U+rVV10 (U = 1.7 eV on Mn)", "program": "dft", "known_error": "Its classing of a given order agreed with a second analysis for all 137 antiferromagnets in our tests, so it is as sure as the calculated order and structure."}, "notes": ["The remaining notes are on the crystal's structure and ground state.", "In our tests on five chlorides and bromides, the gap in r²SCAN with a U was up to 1.5 eV too narrow.", "r²SCAN+U+rVV10 can choose the wrong magnetic order, or give one to a crystal that really has none."], "values": {"is_altermagnet": false, "largest_spin_moment_within_a_sphere_μB": 4.5, "best_other_order_less_best_altermagnet_meV_per_magnetic_atom": -0.5}, "structure": {"cell": {"a": 9.016, "b": 11.936, "c": 9.579, "beta": 112.19}, "sites": [["K", "4e", 0, 0.3506, 0.25], ["Zn", "4e", 0, 0.6852, 0.25], ["Mn", "4a", 0, 0, 0], ["Br", "4e", 0, 0.0799, 0.25], ["Br", "8f", 0.1225, 0.2047, 0.6134], ["Br", "8f", 0.1874, 0.4294, 0.9473]], "relaxed_in": "r²SCAN+U+rVV10 (U = 1.7 eV on Mn)", "starting_structure": "a calculated one from the Alexandria database"}, "ground_state": {"method": "r²SCAN+U+rVV10", "program": "dft", "energy_above_hull_meV_per_atom": 24, "magnetic_order": "antiferromagnetic"}, "notes_on_the_results": {"notes": ["In the calculated order, spins are opposed in all of the Mn–Mn pairs at 4.79 Å. The real crystal's pattern can be another.", "It isn't an altermagnet, since a translation takes one spin's atoms to the other's, which makes the two spins' bands the same at every k-point. Of the orders that were searched, the best altermagnet lies 0.5 meV per Mn higher. That compares the best order of each sort on the structure and k-points of the search's rougher runs, and so leaves out what each gains by relaxing."]}}